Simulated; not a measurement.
{"formula": "RbHoP4O12", "space_group": "P2_1/c", "property": "band gap", "method": {"name": "HSE06, without phonons or spin–orbit coupling", "program": "our DFT code"}, "notes": ["HSE06's band edges were sought on its k-mesh, at points where the ground state's bands lie at or near their edges, and where its own levels pointed to a narrower gap. So a place that symmetry doesn't fix is usually taken from those bands, and is only rough.", "Real 4f levels can lie within the gap, and absorb light below it.", "Coordinates of k are in the reciprocal axes of the conventional cell.", "The remaining notes are on the crystal's structure and ground state.", "Ho is calculated as trivalent, with its 4f electrons held in the core, so their moment and levels are left out. Its PAW file is pslibrary's, regenerated with an added f projector that was set by agreement with VASP."], "structure": {"cell": {"a": 10.255, "b": 8.845, "c": 12.734, "beta": 124.32}, "sites": [["Rb", "4e", 0.2348, 0.0639, 0.043], ["Ho", "4e", 0.3158, 0.7277, 0.8174], ["P", "4e", 0.0248, 0.0244, 0.2792], ["P", "4e", 0.1983, 0.611, 0.0241], ["P", "4e", 0.3259, 0.1712, 0.3669], ["P", "4e", 0.3894, 0.0927, 0.742], ["O", "4e", 0.037, 0.5494, 0.9002], ["O", "4e", 0.0725, 0.5864, 0.7182], ["O", "4e", 0.1344, 0.5933, 0.3024], ["O", "4e", 0.1551, 0.1566, 0.3439], ["O", "4e", 0.1627, 0.7129, 0.098], ["O", "4e", 0.2677, 0.0477, 0.5965], ["O", "4e", 0.2793, 0.2096, 0.7552], ["O", "4e", 0.2981, 0.6695, 0.9826], ["O", "4e", 0.3708, 0.0275, 0.3346], ["O", "4e", 0.4249, 0.5411, 0.3248], ["O", "4e", 0.4302, 0.2434, 0.4933], ["O", "4e", 0.4767, 0.6782, 0.7435]], "relaxed_in": "r²SCAN", "starting_structure": "a calculated one from the Materials Project"}, "values": {"band_gap_eV": 7.57, "gap_type": "indirect, but nearly direct", "valence_top_at": "near k = (0.19, 0.07, 0.3)", "conduction_bottom_at": "Γ", "least_direct_gap_eV": 7.59, "least_direct_gap_at": "Γ"}, "ground_state": {"method": "r²SCAN", "program": "our DFT code", "energy_above_hull_meV_per_atom": 0, "band_gap_eV": 6.43, "magnetic_order_without_4f_moments": "none"}, "notes_on_the_results": {"notes": ["At their nearest, the two edges' k-points lie 0.28 Å⁻¹ apart."], "on_the_method": {"known_error": "In our tests on 19 crystals other than halides to which it gave over 6 eV, HSE06 missed the measured gap, mostly an edge of absorption, by 0.65 eV on average, and was usually too narrow."}}, "run_times": {"this_property": ["Our DFT code, HSE06 single point with band energies (72 atoms, 8 k-points, bands at 5 k-points): 9.8 min on 32 vCPUs (AMD EPYC)."]}}